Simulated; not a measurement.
{"formula": "Ti2O3", "space_group": "R-3c", "property": "sound speeds, the Debye temperature, and rough estimates of the thermal conductivity", "method": {"name": "Christoffel's equation for sound, starting from the crystal as relaxed in vdW-DF-cx", "program": "VASP 6.6.1", "run_in": "vdW-DF-cx", "by_quantity": ["Debye temperature, longitudinal speed of sound, transverse speed of sound: vdW-DF-cx, from the elastic constants"], "in_general": "The elastic constants, from strained cells in the ground state's own method, give the speeds and the Debye temperature. Cahill's model gives the conductivity of a glass, and Slack's formula a rough one for the crystal, with no scattering calculated and the anharmonicity guessed from Poisson's ratio. In our test on 51 measured crystals, with r²SCAN's elastic constants, Slack's was typically off by a factor of 2.6, either way. The ground state's own program gives the stresses. Our own scripts fit the elastic constants to them, and apply the published formulas."}, "values": {"longitudinal_sound_speed_of_a_polycrystal_in_km/s": 8.64, "shear_sound_speed_of_a_polycrystal_in_km/s": 4.37, "Debye_mean_of_the_sound_speeds_in_km/s": 4.89, "highest_sound_speed_in_any_direction_in_km/s": 8.84, "lowest_sound_speed_in_any_direction_in_km/s": 4.14, "acoustic_impedance_of_a_polycrystal_in_MRayl": 40.3, "Debye_temperature_from_the_elastic_constants_in_K": 671, "least_lattice_thermal_conductivity_at_300_K_by_Cahill's_model_in_W/(m_K)": 1.47, "lattice_thermal_conductivity_at_300_K_by_Slack's_formula_in_W/(m_K)": null}, "structure": {"cell": {"a": 5.059, "c": 13.852}, "sites": [["Ti", "12c", 0, 0, 0.1547], ["O", "18e", 0.3128, 0, 0.25]], "relaxed_in": "vdW-DF-cx", "starting_structure": "a measured one from the Crystallography Open Database"}, "notes_on_the_results": {"notes": ["Sound, from the elastic constants by VASP's vdW-DF-cx: in a polycrystal 8.64 km/s lengthwise and 4.37 in shear, from a bulk modulus of 229 GPa, a shear modulus of 88.9 GPa and a density of 4.66 g/cm³. Its acoustic impedance is 40.3 MRayl.", "The three waves' speeds in km/s are 8.65, 4.66 and 4.22 along a; 8.31, 4.56 and 4.56 along c. Over all directions they range from 4.14 to 8.84.", "Debye temperature: 671 K, from a mean speed of 4.89 km/s, which is over the single crystal's directions and weights the slowest waves most.", "Cahill's model gives 1.47 W/(m K) at 300 K for the conductivity that its lattice would have as a glass, which is roughly the least that it could have.", "In vdW-DF-cx it is a metal, whose electrons carry and scatter heat, so Slack's estimate is left out."]}, "run_times": {"this_calculation": ["The learned potential PET-OMat, finite-difference Hessian to precondition DFT's relaxation, 4 runs (10 atoms): 12 to 14 s each on 4 vCPUs (AMD EPYC), summing to 53 s.", "VASP, vdW-DF-cx relaxation in a fixed cell for the elastic constants, 4 runs (10 atoms, 12×12×12 k-mesh, 4 steps): 16 to 33 min each on 16 vCPUs (AMD EPYC), summing to 1.8 h.", "Together these used 29 vCPU-hours."]}}